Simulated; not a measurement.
{"formula": "MnPt6Ge", "space_group": "P4/mmm", "property": "orbital make-up of the electronic states", "method": {"name": "r²SCAN, with Löwdin's projections of the states", "program": "our DFT code", "known_error": "In our tests on 61 crystals, our DFT code and VASP agreed within 0.05 eV on a centre and 1 point on a share nine times in ten, but another choice of orbitals often changes a share by 10 to 60% of itself, and typically moves a centre by 0.1 eV, or by 0.3 for an early metal's d and 0.7 for a metal's p."}, "notes": ["Our DFT code projects the states on free atoms' orbitals, made orthogonal by Löwdin's method, and our own script averages over energy, so counts and shares are approximate.", "A shell's centre is the mean energy of the middle 80% of its filled states, over all its element's atoms, and its marks are the means around their 10% and 90% points. Its count includes its share of the bonds, so a formally empty shell has one too.", "Energies are from the Fermi level, and states are counted down to −12 eV, or −17 for Ge 4s and Ge 4p. A shell may have gaps between its marks, so its centre is a mean and needn't be a level. Weight in a distant band can pull a mark far out, and the centre too.", "Densities of states are of both spins, and are converged to about 5%, except beside narrow peaks and in dips. Those at the Fermi level are averaged over about 0.1 eV, so beside a steep edge they take in its tail.", "The rest of the states lies in shells that aren't named, such as most elements' outer s, or in no orbital, as between the atoms. Most metals' empty p shells aren't projected on, so their neighbours' counts and shares take in part of that weight.", "These states are calculated without spin–orbit coupling, which would split Pt 5d.", "The remaining notes are on the crystal's structure and ground state.", "r²SCAN can give a metal moments that are too large, or that the real one lacks, and can choose the wrong order."], "structure": {"cell": {"a": 3.915, "c": 7.883}, "sites": [["Mn", "1a", 0, 0, 0], ["Pt", "1c", 0.5, 0.5, 0], ["Pt", "1d", 0.5, 0.5, 0.5], ["Pt", "4i", 0, 0.5, 0.2487], ["Ge", "1b", 0, 0, 0.5]], "relaxed_in": "r²SCAN", "starting_structure": "a calculated one from the Alexandria database"}, "values": {"filled_shells": {"Mn 3d": {"electrons_per_atom": 5.5, "centre_eV": -2.74, "lower_mark_eV": -5.1, "upper_mark_eV": -0.8}, "Pt 5d": {"electrons_per_atom": 9.0, "centre_eV": -3.47, "lower_mark_eV": -6.0, "upper_mark_eV": -1.0}, "Ge 4s": {"electrons_per_atom": 1.6, "centre_eV": -8.66, "lower_mark_eV": -11.4, "upper_mark_eV": -1.0}, "Ge 4p": {"electrons_per_atom": 2.6, "centre_eV": -5.28, "lower_mark_eV": -7.7, "upper_mark_eV": -1.7}}, "states_at_the_fermi_level_per_eV_per_atom": 0.67, "mean_states_per_eV_per_atom_in_ranges_from_the_fermi_level": {"−1.5 to 0 eV": 0.95, "−0.3 to 0 eV": 0.73, "0 to 0.3 eV": 0.53, "0 to 1.5 eV": 0.36}, "shares_at_the_fermi_level_percent": {"Pt 5d": 87, "Mn 3d": 2, "Ge 4p": 2, "Ge 4s": 1, "the rest": 8}, "states_at_the_fermi_level_per_eV_per_atom_of_its_element": {"Mn 3d": 0.13, "Pt 5d": 0.78, "Ge 4s": 0.042, "Ge 4p": 0.12}}, "ground_state": {"method": "r²SCAN", "program": "our DFT code", "energy_above_hull_meV_per_atom": 52, "magnetic_order": "antiferromagnetic"}, "notes_on_the_results": {"notes": ["Within 1.5 eV of the Fermi level the density of states, per eV and atom and averaged over about 0.1 eV, is highest (1.42) at the lower end of that range. Within 1.5 eV of the Fermi level it is lowest (0.14) at +0.70 eV."]}, "run_times": {"this_property": ["Our DFT code, r²SCAN single point with density of states (16 atoms, 225 k-points, 1,700-point k-mesh for the density of states, spin-polarised): 74 s on 16 vCPUs (AMD EPYC)."]}}